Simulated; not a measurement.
{"material": "amorphous SiO₂/largely crystalline HfO₂ with an oxide layer of 50% Eu and 50% Rb", "family": "dipole layers between amorphous silica and largely crystalline hafnia", "design": {"dopant": "Eu", "codopant": "Rb", "share": 50}, "added_cations_1e14_per_cm2": {"Eu": 3.63, "Rb": 3.63}, "method": "Learned potentials made this structure. NEP89 quenched the two films, and PET-MAD relaxed them, and then, with every mass set to 25 u, melted the middle of the stack at 5000 K, held it at 3200 K for 4.5 ps, cooled it to 1400 K in 9 ps and then to 100 K, and relaxed it. r²SCAN in VASP at 420 eV (PAW, Γ point, dipole correction) then relaxed it for up to 12 steps, towards 0.12 eV/Å. Atoms tagged 0 stayed where the potentials put them, and those tagged 2 moved as one body. A threshold shift is the vacuum step of a blank, which is the same stack with a layer of HfO₂, less this stack's. The learned potential is poor for open 4f shells, so it melted Y in place of Eu, and only the DFT relaxation tells the two apart. There Eu is trivalent, with its 4f electrons held in the core, so their levels are left out of the gap. Our DFT code has no PAW file of Eu, Gd or Yb with 4f in the core, so VASP calculated these cells. The undoped ones are our DFT code's.", "check_against_measurements": "This method missed its check: for six elements, differences between mean shifts were 0.32 V off, where 0.25 was allowed and predicting no change gives 0.44. That supports a large change's direction, and not its size. The other quantities are unchecked. No measured shift was compared for Eu. No measured shift was compared for Rb.", "limits": "There is no silicon channel, gate metal or fixed charge, and the layer was put at the interface by hand. The potentials have no explicit long-range electrostatics. PET-MAD's energies favour large dipoles more than r²SCAN's do, so it probably exaggerates differences between layers. The slab's free faces can set its gap. The melt's height is fixed by an assumed volume for each oxide, which the added thickness mostly repeats.", "note": "This is one small glass. Its step scatters from glass to glass by 0.6 to 1.2 V, depending on the layer, so only the mean of many is a prediction. A state's shares are of its weight inside VASP's PAW spheres, and another division would give other shares.", "zero_of_the_shifts": "The blank only adds HfO₂ to HfO₂, which should shift nothing, yet its vacuum step lies 0.26 ± 0.05 V from that of the stack with no layer, for an unknown cause. So the zero of these shifts is unsure by about that much, and those from the blank were mostly more negative than the measured ones.", "threshold_shift_of_all_cells_V": {"mean": -1.35, "standard_error": 0.097, "cells": 124, "mean_from_the_stack_with_no_layer": -1.085}, "r2SCAN": {"vacuum_step_hafnia_less_silica_eV": 1.171, "slab_gap_eV": 3.074, "highest_filled_state_shares": {"Si": 0.0, "O": 0.89, "Hf": 0.06, "Rb": 0.0, "Eu": 0.05}, "lowest_empty_state_shares": {"Si": 0.37, "O": 0.59, "Hf": 0.0, "Rb": 0.04, "Eu": 0.0}, "threshold_shift_V": -3.313, "largest_force_left_eV_per_angstrom": 0.277, "dopants": {"Eu": {"effective_coordination_number": 5.49, "oxygen_bond_angstrom": 2.286, "share_of_its_oxygens_on_Si": 0.37, "share_of_its_oxygens_on_Hf": 0.79}, "Rb": {"effective_coordination_number": 5.3, "oxygen_bond_angstrom": 2.937, "share_of_its_oxygens_on_Si": 0.71, "share_of_its_oxygens_on_Hf": 0.33}}, "Si_O_Si_bridges": 43, "oxygens_on_one_Si": 10, "O_O_bonds": 0}, "structure_from_the_learned_potentials": {"cell_angstrom": [10.5, 10.5, 29.0], "elements": "Si Si O O O Si O Si Si O O Si O O Si O O O O O O Si O O Si Si Si Si O O O Si O O O O Si O Si O O O O O Si O O O Si O O Si O Si O O Si O O O Si O Si O O O O O Si O Si O Hf O Hf O O O O O O O O O Hf Hf Hf Hf O O O O O O O Hf Hf Hf O O O O O Hf Hf O O O O Hf O Hf O O O Hf O Hf Hf O Hf O O Hf O O O O Hf Hf Hf O Hf O O O O O Hf O Hf O O O Rb Eu Eu O Eu O O O O Eu Rb O Rb O O Rb", "tags": "1101001110111000010010110100001001100010000000110111110001011111001110111111111111212121212221121122212222212222121221221212122121211121211112221111111111111111", "positions_angstrom": [[8.021, 6.694, 11.564], [5.778, 7.538, 9.522], [6.332, 1.3, 5.128], [1.429, 1.244, 10.712], [5.314, 8.679, 8.336], [4.929, 1.329, 5.982], [3.327, 2.609, 9.72], [8.291, 3.673, 10.534], [0.594, 10.226, 15.374], [9.841, 3.925, 6.855], [5.014, 4.406, 10.804], [7.609, 1.275, 12.23], [7.636, 6.889, 13.087], [1.359, 10.039, 5.375], [8.41, 9.022, 7.322], [3.289, 8.158, 5.555], [5.456, 6.79, 6.351], [7.962, 5.1, 11.196], [3.045, 9.826, 7.568], [9.927, 9.384, 6.893], [4.3, 7.221, 10.104], [8.284, 3.799, 7.317], [9.516, 1.034, 9.461], [8.485, 1.901, 13.467], [10.483, 0.13, 6.02], [8.641, 1.777, 15.168], [7.74, 1.018, 5.902], [6.879, 6.454, 7.046], [4.402, 2.863, 6.062], [0.426, 1.409, 6.89], [9.799, 3.134, 10.992], [3.821, 6.833, 6.334], [3.861, 0.31, 5.292], [2.58, 5.212, 10.011], [4.502, 1.541, 14.571], [8.003, 7.577, 6.717], [0.567, 2.962, 7.281], [3.082, 6.84, 7.812], [0.14, 2.031, 10.116], [7.867, 2.301, 6.889], [8.279, 9.181, 8.914], [9.19, 0.723, 5.149], [6.716, 6.516, 8.665], [3.444, 5.372, 5.708], [4.472, 10.071, 8.341], [1.948, 3.514, 6.707], [6.171, 0.744, 12.712], [3.926, 0.062, 9.813], [2.856, 9.693, 5.937], [10.419, 9.377, 10.378], [7.359, 2.49, 11.149], [2.888, 6.706, 9.468], [6.745, 7.634, 10.856], [4.616, 0.688, 13.22], [8.104, 3.951, 8.909], [0.556, 2.949, 8.899], [3.469, 4.04, 6.657], [1.306, 10.448, 16.842], [7.447, 10.14, 6.684], [7.158, 1.39, 15.582], [3.871, 4.146, 9.786], [3.668, 1.365, 12.072], [0.433, 8.01, 11.056], [1.056, 8.219, 12.469], [3.98, 4.497, 8.162], [5.157, 0.792, 7.515], [1.549, 7.511, 9.93], [8.226, 10.475, 11.417], [3.091, 1.28, 10.574], [7.414, 4.981, 6.621], [9.047, 10.112, 10.064], [9.535, 7.101, 11.028], [5.456, 3.896, 18.622], [3.577, 4.946, 18.776], [7.494, 1.591, 19.703], [6.089, 8.47, 15.489], [5.893, 7.777, 20.261], [3.157, 8.097, 15.882], [6.062, 5.697, 17.702], [0.551, 8.658, 15.054], [3.435, 7.142, 13.195], [9.208, 10.498, 20.016], [2.257, 9.372, 23.863], [4.073, 10.406, 17.429], [2.255, 2.688, 22.338], [0.319, 6.639, 19.534], [5.755, 7.937, 22.343], [2.381, 8.894, 17.697], [4.005, 6.534, 21.857], [5.71, 2.532, 20.185], [9.257, 9.369, 23.868], [7.505, 9.056, 22.051], [2.255, 1.312, 23.81], [9.056, 7.664, 20.177], [7.38, 3.135, 18.295], [4.007, 0.023, 23.435], [2.404, 8.593, 13.954], [9.405, 3.57, 18.078], [2.256, 6.563, 23.813], [0.506, 9.056, 22.048], [0.508, 6.535, 21.857], [2.04, 10.18, 19.414], [0.505, 3.806, 22.045], [5.756, 2.689, 22.338], [7.507, 0.022, 23.436], [2.253, 4.121, 23.864], [7.504, 6.536, 21.857], [4.094, 2.479, 18.048], [4.004, 1.285, 21.854], [7.506, 5.272, 23.437], [0.508, 1.284, 21.852], [9.256, 2.688, 22.337], [0.76, 7.742, 18.017], [5.757, 4.117, 23.867], [7.59, 0.283, 18.149], [4.005, 5.272, 23.439], [7.507, 1.284, 21.853], [7.599, 9.259, 19.606], [0.506, 5.272, 23.436], [9.256, 6.559, 23.811], [0.509, 0.941, 19.776], [4.006, 3.806, 22.05], [2.204, 2.343, 20.147], [9.256, 7.938, 22.342], [9.253, 2.646, 20.09], [4.009, 9.059, 22.046], [9.256, 1.308, 23.806], [5.785, 5.186, 20.143], [2.257, 7.939, 22.341], [2.18, 3.504, 18.337], [0.507, 0.023, 23.434], [8.916, 5.488, 18.636], [4.127, 6.576, 19.807], [2.226, 7.284, 20.215], [5.755, 9.366, 23.872], [6.077, 10.472, 20.065], [9.256, 4.119, 23.865], [2.164, 3.351, 16.394], [5.052, 7.112, 16.479], [1.826, 0.254, 14.415], [7.285, 6.368, 19.387], [5.757, 1.306, 23.805], [7.506, 3.806, 22.048], [5.753, 6.558, 23.813], [2.627, 4.637, 13.732], [5.5, 7.641, 13.409], [6.162, 10.365, 16.584], [4.232, 9.621, 13.413], [2.984, 1.393, 16.068], [7.282, 8.0, 18.109], [9.699, 0.532, 15.312], [0.437, 2.194, 18.206], [4.04, 7.776, 18.239], [4.054, 0.806, 19.628], [8.927, 7.129, 15.796], [0.709, 4.794, 18.782], [6.157, 3.959, 13.442], [9.155, 3.061, 16.07], [5.113, 6.009, 14.916], [10.399, 6.378, 8.091]]}, "structure_after_r2SCAN": {"cell_angstrom": [10.5, 10.5, 29.0], "elements": "Si Si O O O Si O Si Si O O Si O O Si O O O O O O Si O O Si Si Si Si O O O Si O O O O Si O Si O O O O O Si O O O Si O O Si O Si O O Si O O O Si O Si O O O O O Si O Si O Hf O Hf O O O O O O O O O Hf Hf Hf Hf O O O O O O O Hf Hf Hf O O O O O Hf Hf O O O O Hf O Hf O O O Hf O Hf Hf O Hf O O Hf O O O O Hf Hf Hf O Hf O O O O O Hf O Hf O O O Rb Eu Eu O Eu O O O O Eu Rb O Rb O O Rb", "tags": "1101001110111000010010110100001001100010000000110111110001011111001110111111111111212121212221121122212222212222121221221212122121211121211112221111111111111111", "positions_angstrom": [[7.935, 6.566, 11.51], [5.7, 7.484, 9.525], [6.332, 1.3, 5.128], [1.408, 1.239, 10.67], [5.314, 8.679, 8.336], [4.929, 1.329, 5.982], [3.362, 2.624, 9.77], [8.189, 3.584, 10.518], [0.251, 9.73, 14.99], [9.841, 3.925, 6.855], [5.097, 4.482, 10.706], [7.445, 1.153, 12.103], [7.701, 6.82, 13.047], [1.359, 10.039, 5.375], [8.41, 9.022, 7.322], [3.289, 8.158, 5.555], [5.456, 6.79, 6.351], [7.84, 4.956, 11.258], [3.045, 9.826, 7.568], [9.927, 9.384, 6.893], [4.175, 7.26, 10.053], [8.284, 3.799, 7.317], [9.558, 0.933, 9.433], [8.346, 1.804, 13.288], [10.483, 0.13, 6.02], [8.473, 1.508, 14.948], [7.74, 1.018, 5.902], [6.879, 6.454, 7.046], [4.402, 2.863, 6.062], [0.426, 1.409, 6.89], [9.699, 3.039, 10.969], [3.821, 6.833, 6.334], [3.861, 0.31, 5.292], [2.573, 5.177, 10.016], [4.31, 0.961, 14.589], [8.003, 7.577, 6.717], [0.567, 2.962, 7.281], [3.082, 6.84, 7.812], [0.101, 2.004, 10.091], [7.867, 2.301, 6.889], [8.279, 9.181, 8.914], [9.19, 0.723, 5.149], [6.716, 6.516, 8.665], [3.444, 5.372, 5.708], [4.472, 10.071, 8.341], [1.948, 3.514, 6.707], [6.008, 0.587, 12.583], [3.907, 0.077, 9.794], [2.856, 9.693, 5.937], [10.386, 9.275, 10.51], [7.231, 2.357, 11.0], [2.776, 6.668, 9.442], [6.62, 7.512, 10.88], [4.461, 0.374, 13.096], [8.104, 3.951, 8.909], [0.556, 2.949, 8.899], [3.469, 4.04, 6.657], [0.877, 9.849, 16.509], [7.447, 10.14, 6.684], [6.96, 1.255, 15.324], [3.889, 4.164, 9.793], [3.561, 1.306, 12.093], [0.282, 7.74, 10.851], [1.06, 7.571, 12.192], [3.98, 4.497, 8.162], [5.157, 0.792, 7.515], [1.308, 7.362, 9.584], [8.12, 10.374, 11.342], [3.057, 1.276, 10.566], [7.414, 4.981, 6.621], [9.06, 10.039, 10.084], [9.34, 6.96, 10.76], [5.074, 3.307, 18.488], [3.189, 4.293, 18.743], [7.129, 0.986, 19.478], [5.819, 8.347, 15.374], [5.505, 7.174, 20.011], [2.872, 7.692, 15.615], [5.57, 5.162, 17.694], [0.24, 8.179, 14.605], [3.395, 6.75, 13.09], [8.789, 9.92, 19.72], [1.859, 8.761, 23.621], [3.579, 9.851, 17.209], [1.857, 2.077, 22.095], [-0.068, 6.092, 19.3], [5.357, 7.326, 22.101], [1.991, 8.347, 17.39], [3.607, 5.923, 21.615], [5.334, 1.903, 19.968], [8.859, 8.757, 23.626], [7.107, 8.445, 21.808], [1.857, 0.701, 23.568], [8.64, 7.111, 19.926], [7.019, 2.581, 18.115], [3.609, -0.588, 23.192], [2.274, 8.191, 13.704], [9.064, 3.049, 17.948], [1.858, 5.951, 23.57], [0.108, 8.444, 21.805], [0.11, 5.924, 21.614], [1.569, 9.575, 19.124], [0.107, 3.194, 21.802], [5.358, 2.078, 22.095], [7.109, -0.59, 23.194], [1.855, 3.51, 23.622], [7.106, 5.925, 21.614], [3.734, 1.907, 17.812], [3.606, 0.674, 21.611], [7.108, 4.661, 23.194], [0.11, 0.673, 21.61], [8.858, 2.077, 22.095], [0.393, 7.124, 17.745], [5.359, 3.506, 23.624], [7.182, -0.261, 17.878], [3.607, 4.661, 23.196], [7.109, 0.673, 21.611], [7.203, 8.66, 19.255], [0.108, 4.66, 23.193], [8.858, 5.948, 23.568], [0.101, 0.361, 19.545], [3.608, 3.195, 21.807], [1.804, 1.728, 19.936], [8.858, 7.327, 22.099], [8.892, 2.04, 19.876], [3.611, 8.447, 21.804], [8.858, 0.697, 23.564], [5.422, 4.542, 20.048], [1.859, 7.327, 22.098], [1.798, 2.951, 18.205], [0.109, -0.588, 23.191], [8.538, 4.94, 18.495], [3.74, 5.986, 19.577], [1.836, 6.69, 19.985], [5.357, 8.755, 23.629], [5.742, 9.85, 19.821], [8.858, 3.508, 23.622], [1.817, 2.965, 16.259], [5.036, 6.863, 16.514], [1.522, -0.198, 14.096], [6.885, 5.73, 19.313], [5.359, 0.695, 23.562], [7.108, 3.195, 21.805], [5.355, 5.946, 23.57], [1.946, 4.659, 14.084], [5.452, 7.375, 13.354], [5.697, 10.305, 16.254], [4.03, 9.317, 13.059], [2.492, 0.928, 15.887], [6.795, 7.333, 17.809], [9.42, 0.16, 14.954], [0.09, 1.632, 17.988], [3.594, 7.181, 18.004], [3.656, 0.166, 19.402], [8.718, 6.68, 15.675], [0.326, 4.235, 18.611], [5.771, 3.66, 13.39], [9.036, 2.711, 15.916], [5.23, 5.796, 14.946], [10.877, 6.593, 6.93]]}, "run_times": ["melt and quench of 2 cells with the learned potential PET-MAD, 64 runs (160 atoms): 1,997 to 6,272 s each on 4 vCPUs (AMD EPYC, Intel Xeon).", "r²SCAN relaxation in VASP, 124 runs (160 atoms): 859 to 5,820 s each on 16 vCPUs (AMD EPYC, Intel Xeon).", "HSE06 single point in VASP, 4 runs (160 atoms): 1,174 to 1,704 s each on 16 vCPUs (AMD EPYC).", "r²SCAN relaxation in VASP, with no result as it passed its time limit: 24,004 s on 16 vCPUs (AMD EPYC)."]}